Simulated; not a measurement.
{"formula": "Rh2FeSn", "space_group": "I4/mmm", "property": "Bader charges", "method": {"name": "r²SCAN, with Bader's analysis of the density", "program": "our DFT code", "known_error": "In our tests on over 100 crystals, our DFT code's and VASP's mean charges of an element differed by 0.01 e in the median, and by about 0.3 e at most, in perchlorates, where our DFT code's match a calculation with all the electrons."}, "notes": ["A Bader charge is not an oxidation state: in a salt it's usually smaller, and in an alloy it also counts how the atoms share the space.", "Our own script averages the atoms' charges, and gives any maximum of the density on a bond between two like atoms of a non-metal or metalloid to those atoms.", "Electrons between the atoms, as in an electride, count as an atom's unless the density has a maximum there.", "The values leave out spin–orbit coupling.", "The remaining notes are on the crystal's structure and ground state.", "r²SCAN can give a metal moments that are too large, or that the real one lacks, and can choose the wrong order."], "caution": "The crystal's structure or ground state is in some doubt; see the notes after the results.", "values": {"mean_charges_e": {"Rh": -0.68, "Fe": 0.69, "Sn": 0.66}, "mean_basin_volumes_Å3": {"Rh": 16.9, "Fe": 10.9, "Sn": 15.1}}, "structure": {"cell": {"a": 4.134, "c": 6.99}, "sites": [["Rh", "4d", 0, 0.5, 0.25], ["Fe", "2a", 0, 0, 0], ["Sn", "2b", 0, 0, 0.5]], "relaxed_in": "r²SCAN", "starting_structure": "a calculated one from the Materials Project"}, "ground_state": {"method": "r²SCAN", "program": "our DFT code", "energy_above_hull_meV_per_atom": 0, "magnetic_order": "ferromagnetic"}, "notes_on_the_results": {"notes": ["The remaining notes are on the crystal's structure and ground state.", "Learned potentials relaxed some other structures of this formula and put them higher, and DFT didn't calculate them, so one may still be lower."]}, "run_times": {"this_property": ["Our DFT code, r²SCAN single point with Bader charges (4 atoms, 3,456 k-points, spin-polarised): 39 s on 4 vCPUs (AMD EPYC)."]}}